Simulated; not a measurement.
{"formula": "EuGa2As2O7", "space_group": "R32", "property": "electric field gradients and quadrupole couplings", "method": {"name": "r²SCAN", "program": "dft", "known_error": "In our tests on 74 crystals, none a known magnet or with a U, 83 quadrupole couplings lay typically 10% from the measured ones, but small ones can be far off, and in four salts with nearly degenerate d orbitals Fe's Mössbauer splittings were mostly 1.6 to 3 times too large."}, "notes": ["The gradients are for atoms at rest. Vzz is the tensor's principal value of largest size. A coupling is the size of eQVzz/h, for the isotope's tabulated quadrupole moment Q (Stone, IAEA, INDC(NDS)-0833, 2021). A site's number counts its element's sites in the structure's order.", "Spin–orbit coupling is left out, which can move the gradients at and beside Eu. In our tests it moved some heavy elements' by next to nothing, and Bi's in Bi₂Se₃ by over half.", "We haven't compared a gradient at Eu with measurement, so the known error doesn't cover it.", "The gradients are those of the magnetic state, whose order, uneven filling of the orbitals or slight distortion can give a site a gradient or an asymmetry that the structure's symmetry forbids. Where it makes a site's atoms differ, the largest is given. An NQR line leaves out the hyperfine field of that order, which would split it.", "The remaining notes are on the crystal's structure and ground state.", "r²SCAN can make the volume of a compound of divalent Eu 5% too small.", "r²SCAN puts europium's filled 4f states too high, so the real gap may be much wider than r²SCAN's.", "r²SCAN can choose the wrong magnetic order, or give one to a crystal that really has none."], "caution": "Some of these results are doubtful; see the notes after them.", "structure": {"cell": {"a": 5.255, "c": 24.206}, "sites": [["Eu", "3a", 0, 0, 0], ["Ga", "6c", 0, 0, 0.4271], ["As", "6c", 0, 0, 0.231], ["O", "3b", 0, 0, 0.5], ["O", "18f", 0.0212, 0.3989, 0.9356]], "relaxed_in": "r²SCAN", "starting_structure": "a calculated one from the Alexandria database"}, "values": {"sites": {"Eu": {"Vzz_1e21_V_per_m2": -7.92, "asymmetry": 0.0, "isotope": "151Eu", "quadrupole_coupling_size_MHz": 173, "highest_NQR_line_MHz": 51.9}, "Ga": {"Vzz_1e21_V_per_m2": -3.92, "asymmetry": 0.0, "isotope": "69Ga", "quadrupole_coupling_size_MHz": 16.2, "highest_NQR_line_MHz": 8.1}, "As": {"Vzz_1e21_V_per_m2": -25.6, "asymmetry": 0.0, "Vzz_axis": "along c", "isotope": "75As", "quadrupole_coupling_size_MHz": 193, "highest_NQR_line_MHz": 96.3}, "O1": {"Vzz_1e21_V_per_m2": 11.5, "asymmetry": 0.0, "isotope": "17O", "quadrupole_coupling_size_MHz": 7.12, "highest_NQR_line_MHz": 2.14}, "O2": {"Vzz_1e21_V_per_m2": 8.53, "asymmetry": 0.92, "isotope": "17O", "quadrupole_coupling_size_MHz": 5.28, "highest_NQR_line_MHz": 1.42}}}, "ground_state": {"method": "r²SCAN", "program": "dft", "energy_above_hull_meV_per_atom": 48, "magnetic_order": "ferromagnetic", "kind_of_order_is_decided_in_this_method": false}, "notes_on_the_results": {"notes": ["By Löwdin's projections, As's p orbital along the axis of Vzz holds 0.98 electrons, and the two across it 0.58 each on average. These counts move charge from anions to cations, so they compare only between sites with like neighbours, and to about 0.03 electron. In our tests such counts followed large changes of a gradient, but not always those of about 10%.", "Where the asymmetry is near 1, Vzz's sign and axis say little.", "The remaining notes are on the crystal's structure and ground state.", "The magnetic order is undecided, since the lowest states are too close to rank with confidence."]}, "run_times": {"this_property": ["r²SCAN single point with electric field gradients (12 atoms, 196 k-points, spin-polarised): 1.7 min on 4 vCPUs (Intel Xeon).", "r²SCAN single point (12 atoms, 196 k-points, spin-polarised): 93 s on 4 vCPUs (Intel Xeon).", "Together these used 13 vCPU-minutes."]}}